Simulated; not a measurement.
{"formula": "Cd3Ga2Te6", "space_group": "C2", "property": "band gap", "method": {"name": "HSE06, without phonons or spin–orbit coupling, but for the values that name the coupling", "program": "dft", "known_error": "In our tests on 150 semiconductors to which it gave 1 to 4 eV, HSE06 missed the measured gap by 0.3 eV on average, and was up to about 1 eV too narrow in ionic ones."}, "notes": ["The change that spin–orbit coupling makes to the gap is from HSE06 made self-consistent with it.", "In our tests on 16 gaps under 4 eV, HSE06 with the coupling was 0.2 eV narrower than measured on average, and it can be 1 eV narrower in an ionic crystal."], "structure": {"cell": {"a": 14.082, "b": 6.208, "c": 8.802, "beta": 110.24}, "sites": [["Cd", "2a", 0, 0, 0], ["Cd", "4c", 0.158, 0.4632, 0.8122], ["Ga", "4c", 0.1691, 0.4585, 0.3437], ["Te", "4c", 0.014, 0.2037, 0.2889], ["Te", "4c", 0.1576, 0.7447, 0.5612], ["Te", "4c", 0.1677, 0.6994, 0.0926]], "relaxed_in": "r²SCAN+rVV10", "starting_structure": "a calculated one from the Alexandria database"}, "values": {"band_gap_eV": 1.54, "gap_type": "direct", "valence_top_at": "Γ", "conduction_bottom_at": "Γ", "least_direct_gap_eV": 1.54, "band_gap_with_spin_orbit_eV": 1.26, "least_direct_gap_with_spin_orbit_eV": 1.26}, "ground_state": {"method": "r²SCAN+rVV10", "program": "dft", "energy_above_hull_meV_per_atom": 18, "band_gap_eV": 1.14, "band_gap_with_spin_orbit_eV": 0.9, "magnetic_order": "none"}, "run_times": {"this_property": ["HSE06 single point with band energies (11 atoms, 36 k-points, bands at 3 k-points): 63 s on 16 vCPUs (AMD EPYC).", "HSE06 single point with band energies (11 atoms, 12 k-points, bands at 1 k-point): 17 s on 16 vCPUs (Intel Xeon Platinum 8488C).", "HSE06+SOC single point with band energies (11 atoms, 12 k-points, bands at 1 k-point): 83 s on 32 vCPUs (Intel Xeon).", "Together these used 66 vCPU-minutes."]}}